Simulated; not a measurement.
{"formula": "Cd0.944Pb0.056Se", "space_group": "P6_3mc", "property": "random alloy", "of": {"alloy": "Cd1-xPbxSe", "x": 0.056}, "method": {"name": "r²SCAN+rVV10 on a special quasirandom cell of 72 atoms, at 0 K and without the entropy of mixing; the gap is HSE06's without spin–orbit coupling, self-consistent on one k-point, plus what a dense mesh adds in the end members, and with degenerate band edges averaged", "program": "The DFT code, and icet 4.0 for the arrangement", "known_error": "In our tests on 14 alloys of tetrahedral semiconductors, the gap (with spin–orbit coupling, where that was calculated) was on average 0.2 eV narrower than the measured one (mostly at low temperature)."}, "notes": ["In our tests two codes' mixing energies differed by up to 1.3 meV per atom, which here would be 0.05 eV in the interaction parameter.", "The cell holds only 2 Pb atoms, so it is a rough stand-in for a random alloy.", "The distances are means over each shared site's 4 nearest atoms.", "The formation energy is relative to hcp Cd, fcc Pb and trigonal Se."], "caution": "Some of these results are doubtful; see the notes after them.", "values": {"band_gap_eV": 1.39, "band_gap_with_spin_orbit_eV": null, "gap_type": null, "bowing_at_this_x_eV": null, "end_members_gaps_in_this_structure_eV": {"CdSe": 1.58}, "mixing_energy_meV_per_atom": 13.7, "interaction_parameter_eV_per_shared_site": 0.523, "formation_energy_eV_per_atom": -0.701, "density_g_per_cm3": 5.67, "volume_Å3_per_atom": 28.8, "volume_above_vegards_law_percent": -0.1, "mean_nearest_neighbour_distances_Å": {"Cd–Se": 2.65, "Pb–Se": 2.91}}, "structure": {"cell": {"a": 4.338, "c": 7.068}, "sites": [[{"Cd": 0.944, "Pb": 0.056}, "2b", "1/3", "2/3", 0], ["Se", "2b", "1/3", "2/3", 0.3757]], "relaxed_in": "r²SCAN+rVV10", "starting_structure": "one between the relaxed CdSe and PbSe, both begun in the structure of CdSe, which is a measured one from the Crystallography Open Database"}, "ground_state": {"method": "r²SCAN+rVV10", "program": "dft", "energy_above_hull_meV_per_atom": 23}, "notes_on_the_results": {"notes": ["The valence top has only 42% of its weight at Γ, unlike an end member's, so the gap counts as neither direct nor indirect. It may be narrower in a larger cell.", "The gap with spin–orbit coupling has no value, since the valence top's levels lie 0.44 eV apart in this cell, and the coupling moves them differently. Taken as it stands, the coupling's change of −0.10 eV would give 1.29 eV.", "The bowing has no value, since the end members' structures differ too much. Taken as they stand, the gaps would give 6.57 eV.", "That figure is of the gap at Γ, which is 1.58 eV in CdSe and 4.26 in PbSe.", "In the form that it relaxes to, PbSe has a gap of 1.62 eV.", "PbSe relaxes far from this structure, into space group P6_3/mmc, and the mixing energy and Vegard's law are taken from that form.", "By a learned potential, PbSe would distort in this structure and gain 43 meV per atom. Its energy and volume leave that out, while the alloy's cell was free to distort, so the mixing energy may be too low, and the departure from Vegard's law may be the distortion's.", "Among measured and predicted phases the hull is of CdSe (P6_3mc) and PbSe (Fm-3m), and lies 9 meV per atom below those end members.", "The structure is the supercell's average, in CdSe's symmetry, and the atoms lie up to 0.60 Å from its sites. A learned potential took the relaxation's first steps, and DFT finished it."]}, "run_times": {"this_property": ["r²SCAN+rVV10 single point, 2 runs (4 atoms): 6 s (486 k-points) and 10 s (108 k-points, spin-polarised) on 4 vCPUs (AMD EPYC).", "r²SCAN+rVV10 relaxation (4 atoms, 108 k-points, 5 steps): 6 s on 4 vCPUs (AMD EPYC 9R45).", "r²SCAN+rVV10 single point with band energies, 2 runs (4 atoms, 108 k-points): 7 s (bands at 3 k-points) and 12 s (bands at 64 k-points) on 4 vCPUs (Intel Xeon).", "The learned potential PET-MAD, first guess at the structure, which DFT may not use (4 atoms): 13 s on 4 vCPUs (AMD EPYC).", "r²SCAN+rVV10 single point, 4 runs (4 atoms): from 10 s (108 k-points, spin-polarised) to 20 s (144 k-points) on 4 vCPUs (Intel Xeon), summing to 59 s.", "r²SCAN+rVV10 relaxation, 5 runs (4 atoms): from 7 s (100 k-points, 2 steps) to 21 s (108 k-points, 11 steps) on 4 vCPUs (Intel Xeon), summing to 72 s.", "r²SCAN+rVV10 relaxation (72 atoms, 2×2×2 k-mesh, 8 steps): 7.1 min on 16 vCPUs (Intel Xeon).", "r²SCAN+rVV10 single point with band energies, 6 runs (4 atoms): from 7 s (100 k-points, bands at 12 k-points) to 12 s (100 k-points, bands at 59 k-points) on 4 vCPUs (Intel Xeon), summing to 57 s.", "r²SCAN+rVV10 single point with band energies (72 atoms, 1 k-point, bands at 1 k-point): 13 s on 16 vCPUs (AMD EPYC).", "The learned potential PET-MAD, relaxations of the shaken end members, with the choice of their supercell (72 atoms): 3.9 min on 4 vCPUs (AMD EPYC).", "HSE06 single point with band energies, 4 runs (4 atoms, bands at 3 k-points): from 20 s (196 k-points) to 35 s (135 k-points) on 16 vCPUs, summing to 1.8 min.", "icet and the learned potential PET-MAD, search for a special quasirandom structure, and its relaxation to start DFT from (72 atoms): 85 s on 4 vCPUs (AMD EPYC).", "r²SCAN+rVV10+SOC single point with band energies, 2 runs (4 atoms, 18 k-points, bands at 3 k-points): 19 to 20 s each on 4 vCPUs (Intel Xeon).", "r²SCAN+rVV10+SOC single point with band energies (72 atoms, 1 k-point, bands at 1 k-point): 2.1 min on 16 vCPUs (Intel Xeon).", "HSE06 single point with unfolded bands (72 atoms, 1 k-point, bands at 1 k-point): 20 min on 32 vCPUs (Intel Xeon).", "Together these used 15 vCPU-hours.", "Its runs, timed or not, include those on its pure end members."]}}